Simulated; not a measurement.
{"material": "amorphous Al₀.₈Zr₀.₂O₁.₆ on Ge₇Sn", "family": "amorphous insulators on silicon, germanium and other cubic channels", "design": {"channel": "Ge7Sn", "host": "Al", "guest": "Zr", "share": 0.2, "nitrogen": 0}, "what": "one cell of amorphous Al₀.₈Zr₀.₂O₁.₆", "formula": "Al36Zr9O72", "method": "Quenched from the melt with the learned potential PET-MAD, which also gave the vibrations, and relaxed with its cell in r²SCAN (our DFT code). The gap with vibrations is from one snapshot, so its difference from the gap at rest is noisy. A gap is at Γ. It passes over one filled level for every 20 anions, and up to as many empty ones that are spread over fewer than ten atoms. The number of empty levels that are passed over is 3 in r²SCAN, 3 in HSE06, and in dielectric-dependent PBE0 3 at rest and 2 in the snapshot. So those four gaps may not all end on the same level. With 2 empty levels passed over in each, and the same filled ones, the gaps would be 4.51, 5.69, 7.27 and 7.13 eV. Our DFT code is version 0.2.0, and VASP is version 6.6.1, in our patched build r10. PET-MAD gives forces in two ways, as the gradient of its energy and by a quicker direct prediction, which needn't agree with it. This cell was quenched with the gradient, and the glasses in the method's own check against measurements with the direct forces. The optical permittivity is from r²SCAN in VASP.", "check_against_measurements": {"summary": "This method failed its check, against internal photoemission from one group on 12 channels and photoemission from seven groups on silicon. Between channels, a change in the insulator's conduction edge over the channel's valence edge was 0.68 eV off (root mean square), where 0.5 was allowed and predicting no change gives 0.70. A change of insulator was 0.69 eV off for electrons, against 0.64, and 0.87 for holes, against 0.92. Without silica, both were about twice as far off as predicting no change. Against internal photoemission, the conduction edges of insulators other than silica lay 0.5 eV too low on silicon, on average, and 0.5 eV too high on germanium. Barriers for holes were 0.7 eV too high on average, and Al₂O₃'s and HfO₂'s on silicon 0.9 to 2.3 eV too high. Nine of the alloy channels weren't compared, SiGe among them. The channel's gap, which the barrier for electrons subtracts, is unchecked, as are the density, the permittivity and the bonds.", "properties": {}}, "caveats": ["By our own rule, a cell is partly crystallised if its cations' strongest Bragg peak is over half a perfect crystal's. Glassy ones have 0.15 to 0.4 of it, and some lie between.", "The hybrid's gaps of these glasses can miss those of real films by about 2 eV either way. Silica's is 9.9 eV against a measured 8.9 (Afanas'ev and Stesmans, 2000)."], "quench_ps": 14.1, "partly_crystallised": false, "density_g_cm3": 3.496, "optical_permittivity_zz": 3.029, "gap_ev": {"r2scan": 4.742, "hse06": 5.897, "dielectric_dependent_pbe0": 7.463, "dielectric_dependent_pbe0_with_vibrations": 7.135}, "cations": {"Al": {"anions_around": 4.417, "median_bond_angstrom": 1.797}, "Zr": {"anions_around": 6.444, "median_bond_angstrom": 2.142}}, "largest_force_left_ev_angstrom": 0.037, "structure_from_learned_potential": {"lattice_angstrom": [[11.181, 0.0, 0.0], [0.0, 11.181, 0.0], [0.0, 0.0, 11.181]], "sites_fractional": [["Al", 0.8942, 0.3367, 0.3614], ["O", 0.4097, 0.3859, 0.7854], ["Al", 0.3078, 0.4058, 0.9084], ["O", 0.7654, 0.5473, 0.7337], ["O", 0.8201, 0.7332, 0.8455], ["O", 0.7246, 0.0637, 0.7464], ["O", 0.1307, 0.0112, 0.9985], ["Al", 0.7198, 0.4626, 0.8651], ["O", 0.4643, 0.1127, 0.3367], ["Al", 0.6386, 0.744, 0.1785], ["O", 0.1421, 0.2714, 0.6473], ["O", 0.0446, 0.6256, 0.778], ["O", 0.5544, 0.6383, 0.6759], ["O", 0.0446, 0.3546, 0.3093], ["Al", 0.9174, 0.2851, 0.9856], ["O", 0.9737, 0.2959, 0.4999], ["O", 0.0875, 0.4879, 0.5929], ["O", 0.8095, 0.4226, 0.9849], ["O", 0.8089, 0.3993, 0.2318], ["O", 0.9014, 0.6235, 0.1017], ["O", 0.0678, 0.8756, 0.6956], ["O", 0.3858, 0.1882, 0.6381], ["O", 0.0142, 0.7706, 0.2799], ["O", 0.5233, 0.8442, 0.2613], ["O", 0.4192, 0.6359, 0.5059], ["Al", 0.6708, 0.675, 0.7818], ["Zr", 0.3342, 0.8059, 0.5291], ["O", 0.5272, 0.8447, 0.5144], ["Al", 0.7597, 0.8588, 0.9211], ["Al", 0.0426, 0.5684, 0.0582], ["Zr", 0.4402, 0.2794, 0.4793], ["O", 0.3345, 0.8973, 0.671], ["Al", 0.6619, 0.1924, 0.8259], ["O", 0.2139, 0.0712, 0.7741], ["O", 0.6174, 0.5808, 0.9063], ["O", 0.1445, 0.0285, 0.2808], ["Al", 0.977, 0.0036, 0.0453], ["Al", 0.1621, 0.1384, 0.9087], ["O", 0.7969, 0.2062, 0.9038], ["O", 0.933, 0.3729, 0.7426], ["O", 0.0157, 0.1931, 0.8881], ["Al", 0.5776, 0.6897, 0.5221], ["Al", 0.0066, 0.983, 0.5871], ["O", 0.6773, 0.0886, 0.1958], ["Al", 0.1713, 0.6874, 0.2809], ["O", 0.0305, 0.4034, 0.0495], ["O", 0.5414, 0.3116, 0.1615], ["O", 0.3378, 0.6566, 0.2861], ["Al", 0.5111, 0.9589, 0.3836], ["O", 0.2405, 0.8047, 0.1561], ["Al", 0.1226, 0.399, 0.184], ["O", 0.1433, 0.656, 0.9838], ["O", 0.5197, 0.1502, 0.8567], ["Al", 0.7237, 0.166, 0.4535], ["Al", 0.1308, 0.6284, 0.5338], ["Al", 0.8789, 0.0993, 0.8202], ["Al", 0.4049, 0.3851, 0.1673], ["Al", 0.0312, 0.9312, 0.2973], ["Al", 0.9814, 0.2563, 0.6493], ["O", 0.3287, 0.421, 0.5275], ["O", 0.3973, 0.4687, 0.0291], ["Al", 0.0588, 0.4676, 0.7446], ["Al", 0.473, 0.6004, 0.9725], ["Al", 0.1553, 0.8208, 0.0197], ["O", 0.9589, 0.939, 0.4379], ["O", 0.9242, 0.1636, 0.0962], ["O", 0.1876, 0.5395, 0.4057], ["O", 0.2227, 0.8147, 0.8743], ["O", 0.8564, 0.902, 0.6216], ["O", 0.9724, 0.685, 0.5386], ["O", 0.1235, 0.5597, 0.1924], ["O", 0.6231, 0.6061, 0.4005], ["O", 0.6586, 0.3457, 0.784], ["O", 0.8408, 0.1822, 0.3484], ["O", 0.9568, 0.1043, 0.6791], ["O", 0.8704, 0.9752, 0.9192], ["O", 0.6417, 0.8391, 0.8023], ["Al", 0.4047, 0.2254, 0.7959], ["O", 0.6148, 0.2659, 0.3859], ["Zr", 0.7235, 0.4047, 0.6144], ["Zr", 0.6761, 0.9282, 0.6392], ["Zr", 0.144, 0.362, 0.4712], ["O", 0.4414, 0.4332, 0.323], ["O", 0.7579, 0.2336, 0.5891], ["Zr", 0.8589, 0.7853, 0.4406], ["Zr", 0.645, 0.4562, 0.3195], ["O", 0.2652, 0.2128, 0.4394], ["O", 0.2608, 0.3358, 0.1788], ["O", 0.0003, 0.838, 0.0508], ["O", 0.7388, 0.8122, 0.0689], ["O", 0.9092, 0.9684, 0.1984], ["O", 0.6524, 0.0245, 0.4725], ["O", 0.2821, 0.2463, 0.9084], ["O", 0.1812, 0.7553, 0.4418], ["O", 0.3487, 0.9439, 0.411], ["Al", 0.8893, 0.7803, 0.1547], ["Al", 0.2301, 0.1438, 0.6303], ["O", 0.1867, 0.4733, 0.8375], ["O", 0.7762, 0.7667, 0.2817], ["Zr", 0.9374, 0.7449, 0.713], ["O", 0.5483, 0.4064, 0.5678], ["Al", 0.2108, 0.9147, 0.7595], ["O", 0.7875, 0.4333, 0.4458], ["Al", 0.8282, 0.1082, 0.2084], ["Al", 0.3499, 0.5423, 0.3963], ["Al", 0.7983, 0.5065, 0.118], ["Al", 0.3925, 0.7698, 0.1929], ["O", 0.3719, 0.6139, 0.8492], ["O", 0.6648, 0.5756, 0.1701], ["O", 0.2466, 0.6537, 0.6563], ["O", 0.155, 0.0381, 0.5376], ["Al", 0.2088, 0.6495, 0.836], ["Zr", 0.4038, 0.5334, 0.6743], ["O", 0.4912, 0.7127, 0.0823], ["Al", 0.5699, 0.1846, 0.2436], ["Al", 0.2391, 0.0589, 0.3946], ["O", 0.7252, 0.7476, 0.5658]]}, "structure_after_r2scan": {"lattice_angstrom": [[10.848, -0.279, -0.25], [-0.279, 11.229, -0.243], [-0.25, -0.243, 11.499]], "sites_fractional": [["Al", 0.9006, 0.3295, 0.3696], ["O", 0.4023, 0.399, 0.7951], ["Al", 0.2949, 0.4111, 0.908], ["O", 0.7685, 0.5297, 0.7543], ["O", 0.8383, 0.7339, 0.8481], ["O", 0.716, 0.068, 0.7445], ["O", 0.1325, 0.0195, 0.0091], ["Al", 0.7034, 0.4535, 0.8744], ["O", 0.4322, 0.0769, 0.2623], ["Al", 0.6425, 0.7418, 0.1715], ["O", 0.1638, 0.2636, 0.6487], ["O", 0.0464, 0.6245, 0.7598], ["O", 0.5425, 0.626, 0.6944], ["O", 0.0483, 0.353, 0.3159], ["Al", 0.9152, 0.2867, 0.9978], ["O", 0.9911, 0.2642, 0.492], ["O", 0.0976, 0.4771, 0.5816], ["O", 0.7901, 0.4178, 0.9992], ["O", 0.8031, 0.4117, 0.2508], ["O", 0.8913, 0.6243, 0.1095], ["O", 0.0572, 0.8719, 0.6923], ["O", 0.3982, 0.1851, 0.6606], ["O", 0.0272, 0.7914, 0.263], ["O", 0.5334, 0.836, 0.2515], ["O", 0.4287, 0.6297, 0.4982], ["Al", 0.6814, 0.6673, 0.7841], ["Zr", 0.3483, 0.8084, 0.5276], ["O", 0.5461, 0.8205, 0.5499], ["Al", 0.7764, 0.8526, 0.9283], ["Al", 0.0323, 0.5708, 0.0704], ["Zr", 0.4719, 0.2835, 0.5228], ["O", 0.3341, 0.898, 0.6707], ["Al", 0.655, 0.1877, 0.8277], ["O", 0.2147, 0.0649, 0.7864], ["O", 0.6156, 0.5799, 0.9081], ["O", 0.1541, 0.0353, 0.2916], ["Al", 0.9739, 0.0146, 0.0533], ["Al", 0.1653, 0.1376, 0.9154], ["O", 0.7988, 0.2166, 0.8978], ["O", 0.9307, 0.3593, 0.708], ["O", 0.0185, 0.1973, 0.8987], ["Al", 0.5883, 0.6613, 0.5482], ["Al", 0.0009, 0.9776, 0.5857], ["O", 0.6598, 0.0883, 0.1883], ["Al", 0.1731, 0.7187, 0.2668], ["O", 0.0235, 0.4084, 0.0645], ["O", 0.5213, 0.3044, 0.1347], ["O", 0.337, 0.6724, 0.2731], ["Al", 0.5183, 0.9654, 0.3392], ["O", 0.2461, 0.8191, 0.1457], ["Al", 0.1213, 0.415, 0.2009], ["O", 0.1235, 0.663, 0.9924], ["O", 0.5151, 0.1577, 0.8803], ["Al", 0.6925, 0.1621, 0.4305], ["Al", 0.1336, 0.617, 0.513], ["Al", 0.8806, 0.1063, 0.823], ["Al", 0.4081, 0.4007, 0.1595], ["Al", 0.0275, 0.9462, 0.3088], ["Al", 0.003, 0.2387, 0.6384], ["O", 0.3487, 0.4038, 0.5575], ["O", 0.3876, 0.4815, 0.0269], ["Al", 0.055, 0.469, 0.7257], ["Al", 0.4685, 0.6041, 0.9633], ["Al", 0.1465, 0.84, 0.0183], ["O", 0.9498, 0.9288, 0.4375], ["O", 0.9137, 0.1696, 0.101], ["O", 0.2122, 0.5116, 0.409], ["O", 0.2066, 0.8179, 0.8755], ["O", 0.8442, 0.8948, 0.6074], ["O", 0.9692, 0.6762, 0.5207], ["O", 0.1161, 0.5743, 0.2054], ["O", 0.6795, 0.6355, 0.4237], ["O", 0.6458, 0.3357, 0.776], ["O", 0.8227, 0.1855, 0.3457], ["O", 0.9502, 0.1002, 0.6821], ["O", 0.8677, 0.9876, 0.9216], ["O", 0.6498, 0.8333, 0.8153], ["Al", 0.4091, 0.2396, 0.8128], ["O", 0.5799, 0.2566, 0.3637], ["Zr", 0.7456, 0.3932, 0.6259], ["Zr", 0.6702, 0.9116, 0.66], ["Zr", 0.1687, 0.3418, 0.4712], ["O", 0.4626, 0.4673, 0.3032], ["O", 0.6667, 0.2289, 0.5698], ["Zr", 0.8369, 0.7699, 0.4419], ["Zr", 0.6551, 0.469, 0.3472], ["O", 0.3103, 0.2095, 0.4336], ["O", 0.26, 0.3555, 0.1866], ["O", 0.988, 0.8489, 0.046], ["O", 0.7423, 0.8085, 0.0673], ["O", 0.9096, 0.9814, 0.2008], ["O", 0.638, 0.0152, 0.4394], ["O", 0.2822, 0.2541, 0.9153], ["O", 0.1905, 0.7415, 0.428], ["O", 0.3749, 0.9451, 0.4157], ["Al", 0.8924, 0.7856, 0.1549], ["Al", 0.2406, 0.1274, 0.6453], ["O", 0.168, 0.473, 0.8404], ["O", 0.7836, 0.7751, 0.2751], ["Zr", 0.9274, 0.7366, 0.7], ["O", 0.588, 0.4459, 0.5342], ["Al", 0.2085, 0.9083, 0.757], ["O", 0.8077, 0.4149, 0.4641], ["Al", 0.8165, 0.1094, 0.2067], ["Al", 0.3599, 0.5603, 0.3702], ["Al", 0.7834, 0.505, 0.1307], ["Al", 0.3961, 0.7714, 0.175], ["O", 0.3528, 0.6252, 0.8526], ["O", 0.6564, 0.5776, 0.187], ["O", 0.2485, 0.6624, 0.6329], ["O", 0.15, 0.0338, 0.5522], ["Al", 0.1887, 0.6521, 0.8562], ["Zr", 0.3777, 0.5443, 0.6785], ["O", 0.4937, 0.7158, 0.0716], ["Al", 0.5432, 0.1833, 0.2142], ["Al", 0.2975, 0.0691, 0.3498], ["O", 0.7377, 0.7127, 0.6285]]}, "run_times": ["r²SCAN and HSE06 on the channel's crystal in our DFT code (8 atoms): 55 s on 16 vCPUs (Intel Xeon).", "melt and quench of the insulator on the channel with PET-MAD, 10 runs (260 atoms): 1,237 to 2,279 s each on 16 vCPUs (AMD EPYC).", "r²SCAN relaxation of the stack in our DFT code, 10 runs (260 atoms): 225 to 798 s each on 16 vCPUs (AMD EPYC, Intel Xeon).", "melt, quench and vibrations of the glass with PET-MAD, on its energy's gradient, 6 runs (117 atoms): 4,792 to 5,523 s each on 4 vCPUs (AMD EPYC).", "r²SCAN relaxation of the glass in our DFT code, 6 runs (117 atoms): 91 to 323 s each on 16 vCPUs (AMD EPYC, Intel Xeon).", "levels of the glass in our DFT code, once with HSE06 and twice with dielectric-dependent PBE0, 6 runs (117 atoms): 148 to 467 s each on 16 vCPUs (AMD EPYC, Intel Xeon)."]}